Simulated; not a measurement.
{"formula": "Mg2Ir6B", "space_group": "Fm-3m", "property": "orbital make-up of the electronic states", "method": {"name": "r²SCAN, with Löwdin's projections of the states", "program": "our DFT code", "known_error": "In our tests on 61 crystals, our DFT code and VASP agreed within 0.05 eV on a centre and 1 point on a share nine times in ten, but another choice of orbitals often changes a share by 10 to 60% of itself, and typically moves a centre by 0.1 eV, or by 0.3 for an early metal's d and 0.7 for a metal's p."}, "notes": ["Our DFT code projects the states on free atoms' orbitals, made orthogonal by Löwdin's method, and our own script averages over energy, so counts and shares are approximate.", "A shell's centre is the mean energy of the middle 80% of its filled states, over all its element's atoms, and its marks are the means around their 10% and 90% points. Its count includes its share of the bonds, so a formally empty shell has one too.", "Energies are from the Fermi level, and states are counted down to −12 eV, or −17 for B 2p. A shell may have gaps between its marks, so its centre is a mean and needn't be a level. Weight in a distant band can pull a mark far out, and the centre too.", "Densities of states are of both spins, and are converged to about 5%, except beside narrow peaks and in dips. Those at the Fermi level are averaged over about 0.1 eV, so beside a steep edge they take in its tail.", "The rest of the states lies in shells that aren't named, such as most elements' outer s, or in no orbital, as between the atoms. Most metals' empty p shells aren't projected on, so their neighbours' counts and shares take in part of that weight.", "These states are calculated without spin–orbit coupling, which would split Ir 5d."], "structure": {"cell": {"a": 7.948}, "sites": [["Mg", "8c", 0.25, 0.25, 0.25], ["Ir", "24e", 0.2603, 0, 0], ["B", "4a", 0, 0, 0]], "relaxed_in": "r²SCAN", "starting_structure": "a calculated one from the Alexandria database"}, "values": {"filled_shells": {"Ir 5d": {"electrons_per_atom": 8.1, "centre_eV": -3.0, "lower_mark_eV": -5.7, "upper_mark_eV": -0.6}, "B 2p": {"electrons_per_atom": 2.7, "centre_eV": -5.48, "lower_mark_eV": -7.7, "upper_mark_eV": -1.5}}, "states_at_the_fermi_level_per_eV_per_atom": 0.71, "mean_states_per_eV_per_atom_in_ranges_from_the_fermi_level": {"−1.5 to 0 eV": 1.03, "−0.3 to 0 eV": 0.74, "0 to 0.3 eV": 0.57, "0 to 1.5 eV": 0.48}, "shares_at_the_fermi_level_percent": {"Ir 5d": 78, "B 2p": 5, "the rest": 17}, "states_at_the_fermi_level_per_eV_per_atom_of_its_element": {"Ir 5d": 0.83, "B 2p": 0.31}}, "ground_state": {"method": "r²SCAN", "program": "our DFT code", "energy_above_hull_meV_per_atom": 43, "magnetic_order": "none"}, "notes_on_the_results": {"notes": ["Within 1.5 eV of the Fermi level the density of states, per eV and atom and averaged over about 0.1 eV, is highest (1.70) at −0.90 eV. It stays above half of that from −1.18 to −0.38 eV. Within 1.5 eV of the Fermi level it is lowest (0.31) at the upper end of that range."]}, "run_times": {"this_property": ["Our DFT code, r²SCAN single point with density of states (9 atoms, 8×8×8 k-mesh, 14×14×14 k-mesh for the density of states): 24 s on 4 vCPUs (AMD EPYC)."]}}